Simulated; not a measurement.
{"formula": "Y3Ni4B4N3", "space_group": "I4/mmm", "property": "relaxed structure and formation energy", "method": {"name": "r²SCAN", "program": "dft", "known_error": "On compounds other than oxides and halides in our tests, it missed measured formation enthalpies by 0.06 eV per atom and volumes by 1.6% on average. Its competing phases and elements may have used any of our builds. Put on one zero, their energies agreed within 0.13 meV per atom in nine of ten, but about one magnetic run in fifty ended in another state."}, "notes": ["A learned potential took the relaxation's first steps, and DFT finished it. No distortion of lower symmetry was looked for, except any that an order of spins or orbitals brings, so the crystal may be unstable against one.", "The hull is built from a list of measured and predicted phases of these elements, in the same method. Most of those were relaxed by a learned potential and then loosely by DFT, which in a few left the potential's cell as it was.", "In our tests the cohesive energies of 22 transition metals missed by 0.4 eV per atom on average, and a compound carries its elements' errors in proportion.", "The states at the Fermi level are averaged over about 0.1 eV.", "A label such as Y1 counts that element's sites, in the structure's order.", "Our list of phases has no other structure of this formula, so none was compared."], "structure": {"cell": {"a": 3.473, "c": 25.451}, "sites": [["Y", "2a", 0, 0, 0], ["Y", "4e", 0, 0, 0.2999], ["Ni", "8g", 0, 0.5, 0.1021], ["B", "4e", 0, 0, 0.1498], ["B", "4e", 0, 0, 0.4431], ["N", "2b", 0, 0, 0.5], ["N", "4e", 0, 0, 0.2073]], "relaxed_in": "r²SCAN", "before_relaxation": {"source": "a calculated one from the Open Quantum Materials Database", "space_group": "I4/mmm", "cell": {"a": 3.498, "c": 25.428}, "sites": [["Y", "2a", 0, 0, 0], ["Y", "4e", 0, 0, 0.2997], ["Ni", "8g", 0, 0.5, 0.102], ["B", "4e", 0, 0, 0.1497], ["B", "4e", 0, 0, 0.4432], ["N", "2b", 0, 0, 0.5], ["N", "4e", 0, 0, 0.2071]]}}, "values": {"formation_energy_eV_per_atom": -1.062, "energy_above_hull_meV_per_atom": 27, "cohesive_energy_eV_per_atom": 6.07, "band_gap_eV": 0.0, "states_at_fermi_level_per_eV_per_atom": 0.38, "unenhanced_sommerfeld_coefficient_mJ_per_K2_per_mol_of_atoms": 0.9, "density_g_per_cm3": 6.35, "volume_Å3_per_atom": 10.97, "magnetic_order": "none", "dimensions_of_bonding": 3, "is_polar": false, "nearest_neighbours_Å": {"B–N": 1.45, "Ni–B": 2.08, "Y–N": 2.36}, "neighbours": {"Y1": "4 N at 2.46 Å, 8 B at 2.85 Å, 8 Ni at 3.12 Å and 4 Y at 3.47 Å", "Y2": "5 N (1 at 2.36 and 4 at 2.46 Å), 4 B at 2.77 Å, 4 Ni at 3.04 Å and 8 Y (4 at 3.47 and 4 at 3.53 Å)", "Ni": "4 B (2 at 2.08 and 2 at 2.12 Å), 4 Ni at 2.46 Å and 4 Y (2 at 3.04 and 2 at 3.12 Å) [NiB₄ tetrahedron]", "B1": "1 N at 1.46 Å and 4 Ni at 2.12 Å", "B2": "1 N at 1.45 Å, 4 Ni at 2.08 Å and 4 Y at 2.85 Å", "N1": "2 B at 1.45 Å (180° apart) and 4 Y at 2.46 Å", "N2": "1 B at 1.46 Å and 5 Y (1 at 2.36 and 4 at 2.46 Å)"}, "lowest_mixture_of_other_formulas": [{"formula": "YNiBN", "space_group": "P4/nmm", "share_of_atoms": 0.799, "formation_energy_eV_per_atom": -1.213, "structure_is_by_analogy": true}, {"formula": "YNi12B6", "space_group": "R-3m", "share_of_atoms": 0.123, "formation_energy_eV_per_atom": -0.398, "structure_is_from": "the Materials Project"}, {"formula": "YNiB4", "space_group": "I4/mmm", "share_of_atoms": 0.049, "formation_energy_eV_per_atom": -0.631, "structure_is_from": "the Materials Project"}, {"formula": "BN", "space_group": "P6_3/mmc", "share_of_atoms": 0.029, "formation_energy_eV_per_atom": -1.379, "structure_is_from": "the Materials Project"}], "energy_above_that_mixture_meV_per_atom": 27}, "notes_on_the_results": {"notes": ["Through its 4 N, Y1 shares edges with 4 Y, and corners with 4 Y (Y–N–Y 180°). Through its 5 N, Y2 shares edges with 8 Y, and corners with 4 Y (Y–N–Y 171°). That count leaves out Ni and B.", "The formation energy is relative to hcp Y (ferromagnetic in r²SCAN, unlike the real metal; the moments lower that metal by about 40 meV per Y atom), ferromagnetic fcc Ni, α-rhombohedral B and N₂ molecules.", "No lower state came from starting with parallel or opposed spins."]}, "run_times": {"relaxation_and_ground_state": ["The learned potential PET-OMat, first guess at the structure, which DFT may not use (14 atoms): 10 s on 4 vCPUs (AMD EPYC).", "r²SCAN single point, 9 runs (14 atoms): from 11 s (81 k-points, spin-polarised) to 27 s (200 k-points, spin-polarised, light settings) on 4 vCPUs (AMD EPYC), summing to 2.8 min.", "r²SCAN single point, 2 runs (28 atoms, 100 k-points, spin-polarised, light settings): 12 to 14 s each on 16 vCPUs (AMD EPYC).", "r²SCAN relaxation (14 atoms, 256 k-points, 6 steps): 12 s on 16 vCPUs (AMD EPYC).", "r²SCAN single point with band energies (14 atoms, 288 k-points, bands at 151 k-points): 11 s on 16 vCPUs (AMD EPYC).", "Together these used 25 vCPU-minutes."]}}